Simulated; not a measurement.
{"film": "amorphous SiBCN with 8% H", "guest": "Cr", "method": "Plane-wave PAW DFT in our DFT code, at Γ, in fixed periodic cells with one added atom of the guest. Many starts were proposed by a learned potential, and r²SCAN found every structure here, with a cutoff of 330 eV, coarse grids and a held total spin. Energies are single points at those structures, with a free spin and the program's search for lower electronic states, in r²SCAN, r²SCAN+rVV10 and PBEsol at 570 eV, and in HSE06 and DD-PBE0 at 510 eV. (The cutoffs are smooth, and the program's warnings quote their upper ends, 10% higher.) Another method may prefer another site, spin or path than r²SCAN's. DD-PBE0 is PBE0 with 1/ε∞ of exact exchange, here 0.27. A full shell with a wide gap was tested for a magnetic state only in r²SCAN. There is no spin–orbit coupling, and no thermal or zero-point term. A cell's highest filled and lowest empty Kohn–Sham levels are given where they lie at the guest, shifted for its images, which can put them outside the gap.", "cells": "The film is modelled by 5 periodic cells, with no surface, which were chosen from 12 for a low energy and a wide gap. Each was built from chosen groups, with no dangling bond, by Wooten, Winer and Weaire's bond switching on our own rough springs, at a chosen 2.3 g/cm³, so its chemistry is assumed, and a deposited film has more defects. The learned potential PET-MAD-S 1.6 then relaxed each, with or without a brief anneal, and kept whichever of 20 or more local disturbances lowered it, and r²SCAN+rVV10 relaxed it to zero stress. This record uses 3 of them. Once relaxed, the first has a threefold Si, a twofold B and two threefold C, and the second a twofold N.", "check_against_measurements": "We found no measured energy of solution or charge level to check these against. Ten ions' bonds in silica, two silicate glasses and As₂Se₃ were a mean of 3.7% from those in X-ray absorption, and mostly too long, which missed our mark of 3%. The measured ions have compensating charges nearby, which these lack, and six are in a glass of another composition.", "known_errors": "Cells scatter by a median 0.14 eV, and in 10 trials another seed's first search moved the stablest energy by a mean of 0.15 eV (each about 6% of a typical one), and at worst by 0.65 eV. In cells four times as large, 9 energies at charge +1 moved by a mean of 0.02 eV (about 1%), 16 at +2 by 0.10 eV (2%), and 10 at higher charges by 0.25 eV (5%), and at worst by 0.53 eV. About a tenth of charged sites have a potential that is centred away from the guest, and can be further off. VASP's r²SCAN, at the same structures, differed from 21 energies of solution by a mean of 0.04 eV (1.5%). A search twice as hard found a site over 0.1 eV lower for 16 of 81 charges, and ended that much higher for 3. Real films have rarer and deeper sites, and other defects, than a few small cells do, and their density may differ.", "film_alone": {"atoms_in_a_cell": {"Si": 28, "B": 24, "N": 54, "C": 8, "H": 10}, "density_g_per_cm3": 2.4, "r²SCAN_permittivity_at_Γ_as_a_median_of_three_cells": {"static": 6.78, "optical": 3.76}, "gap_at_Γ_eV": {"r²SCAN": 2.57, "r²SCAN+rVV10": 2.55, "PBEsol": 2.1, "HSE06": 3.32, "DD-PBE0": 4.23}, "flaws_summed_over_these_cells": {"Si with 3 bonds": 1, "Si with 5 bonds": 1, "B with 2 bonds": 1, "N with 4 bonds": 4, "C with 3 bonds": 2, "N with 2 bonds": 1, "B with 4 bonds": 2}}, "definitions": "An energy of solution is that of moving one atom from its own crystal (antiferromagnetic bcc Cr, relaxed in each semilocal method on a dense mesh), or from the vacuum, to the lowest site found in a cell. Any electrons go to or from the middle of that method's gap. A real contact sets another Fermi level, and each eV higher adds the charge × 1 eV, so a negative energy needn't mean that the metal dissolves. A charge is the whole cell's, and needn't be the guest's oxidation state. Its images are corrected by Kumagai and Oba's scheme. Charges from 0 to +4 were tried. A learned potential relaxed over 100 starts in a cell, in its voids and its bonds, and at each charge r²SCAN relaxed the lowest few and some others. In cell 3 r²SCAN also started from low sites found there for Mn. The guest replaces no atom, so a slow reaction with the film could end lower. A charge has values only if r²SCAN leaves no loose electron, hole or spin in the film in at least half of the cells, though the film's own bonds may take up or give a pair of electrons. A level under 0 or over the gap lies in a band. Two of the film's atoms count as bonded up to 0.33 Å over their covalent radii's sum, unless both are Si, Ge, B or P and they share two or more N, O or C neighbours. A bond is listed as broken or made only if their distance also changes by over 0.5 Å, and a metal's contacts with metals, Si or Ge aren't listed.", "stablest_charge_at_mid-gap": {"r²SCAN": "0", "r²SCAN+rVV10": "0", "PBEsol": "0", "HSE06": "0", "DD-PBE0": "0"}, "its_mean_energy_of_solution_eV": {"from_its_crystal": {"r²SCAN+rVV10": -0.69, "PBEsol": 0.16}, "from_the_free_atom": {"r²SCAN": -4.11, "r²SCAN+rVV10": -4.44, "PBEsol": -4.59, "HSE06": -3.69, "DD-PBE0": -3.7}}, "references'_moments_μB": {"the_free_atom": 6.0, "an_atom_of_its_crystal": {"r²SCAN": 2.4, "r²SCAN+rVV10": 2.4, "PBEsol": 0.0}}, "mean_charge_levels_over_the_valence_edge_eV": {"r²SCAN": {"+3/+2": -0.26, "+2/+1": 0.35, "+1/0": 1.0}, "r²SCAN+rVV10": {"+3/+2": -0.27, "+2/+1": 0.37, "+1/0": 1.0}, "PBEsol": {"+3/+2": -0.11, "+2/+1": 0.21, "+1/0": 0.87}, "HSE06": {"+3/+2": 0.2, "+2/+1": 0.89, "+1/0": 1.45}, "DD-PBE0": {"+3/+2": 0.64, "+2/+1": 1.36, "+1/0": 1.92}}, "methods_agree_on": {"the_stablest_charge": true, "the_sign_from_its_crystal": false, "the_sign_from_the_free_atom": true}, "by_charge": {"0": {"mean_from_its_crystal_eV": {"r²SCAN+rVV10": -0.69, "PBEsol": 0.16}, "mean_from_the_free_atom_eV": {"r²SCAN": -4.11, "r²SCAN+rVV10": -4.44, "PBEsol": -4.59, "HSE06": -3.69, "DD-PBE0": -3.7}, "r²SCAN_lowest_sites": {"cell 1": {"from_its_crystal_eV": -1.34, "film's_bonds_changed": {"broken": {"Si–N": 4, "B–C": 1, "N–H": 1}, "made": {"Si–C": 1, "Si–N": 2, "B–N": 1, "N–H": 1}}, "neighbours_Å": "N 2.01, N 2.02, N 2.10, N 2.16, N 2.33, Si 2.63", "guest's_Bader_charge_e": 1.52, "cell's_moment_μB": 4.0, "guest's_Hirshfeld_moment_μB": 2.95, "atoms_within_3.6_Å_of_the_guest_xyz": "N 0.44 -1.46 1.31; N 0.83 1.50 1.06; N 0.01 1.05 -1.82; N -1.76 1.20 0.37; N 1.90 -0.63 -1.20; Si -1.84 -1.65 -0.91; H 1.49 -1.42 -1.69; H -0.27 2.02 -1.73; Si -0.69 2.29 1.25; Si -1.13 -0.05 -2.51; Si 1.76 0.87 -2.12; B -0.44 -2.49 1.58; Si 2.31 2.13 0.57; Si 1.99 -1.66 1.97; N -1.08 -3.10 0.34; N 2.43 2.13 -1.16"}, "cell 2": {"film's_bonds_changed": {"broken": {"Si–N": 1, "B–C": 1, "B–N": 1, "N–H": 1}, "made": {"B–N": 3, "B–H": 1}}, "neighbours_Å": "H 1.77, N 2.01, N 2.14, N 2.14", "guest's_Bader_charge_e": 1.3, "cell's_moment_μB": 4.0, "guest's_Hirshfeld_moment_μB": 3.62, "atoms_within_3.6_Å_of_the_guest_xyz": "H 0.06 -1.52 0.91; N -1.23 -1.15 -1.10; N 1.30 0.23 1.68; N -0.54 1.89 -0.85; B 1.20 -1.32 1.38; H 0.00 2.08 -1.70; N 2.23 -1.61 0.27; Si -2.64 -1.13 -0.13; B 0.62 1.14 2.63; B -0.42 2.90 0.24; N -2.96 0.54 -0.10; Si -2.25 1.58 -1.27; N -1.41 2.65 1.28; Si 2.41 1.63 1.48; Si -1.70 -0.82 -2.69; N 2.49 2.36 -0.09; N -2.61 -1.79 1.50; B -1.55 0.08 3.19; N -0.59 1.11 3.37"}, "cell 3": {"from_its_crystal_eV": 0.35, "film's_bonds_changed": {"broken": {"N–H": 1}, "made": {"B–H": 1}}, "neighbours_Å": "H 1.80, N 2.05, N 2.13, N 2.17, N 2.27", "guest's_Bader_charge_e": 1.36, "cell's_moment_μB": 4.0, "guest's_Hirshfeld_moment_μB": 3.42, "highest_filled_level": {"over_the_film's_valence_edge_eV": 0.39, "share_on_the_guest": 0.55}, "lowest_empty_level": {"over_the_film's_valence_edge_eV": 1.94, "share_on_the_guest": 0.57}, "atoms_within_3.6_Å_of_the_guest_xyz": "H 1.21 0.75 1.10; N -1.16 0.99 1.37; N 0.18 0.93 -1.91; N 1.25 -1.77 -0.14; N -2.19 -0.41 -0.44; B 0.19 -2.33 0.72; Si -2.32 1.32 0.10; B 2.04 1.67 1.56; N -0.28 -1.66 -2.57; Si -2.44 -1.83 0.66; B -2.11 0.24 2.32; N -1.67 2.55 -0.91; N -1.88 -1.21 2.26; Si 0.24 -0.13 -3.19; Si 1.02 -2.47 -1.79; Si -0.27 2.51 -1.99; C -1.14 -3.08 0.38; Si -0.48 2.28 2.37; B 2.67 -2.14 0.21; B -0.67 -1.73 2.90; N 0.35 -2.71 2.18; B 2.08 2.73 -0.81; N 2.76 2.20 0.35"}}}, "+1": {"mean_from_its_crystal_eV": {"r²SCAN": -0.34, "r²SCAN+rVV10": -0.42, "PBEsol": 0.34}, "mean_from_the_free_atom_eV": {"r²SCAN": -3.83, "r²SCAN+rVV10": -4.16, "PBEsol": -4.41, "HSE06": -3.49, "DD-PBE0": -3.49}, "r²SCAN_lowest_sites": {"cell 1": {"from_its_crystal_eV": -1.02, "charge_correction_in_that_eV": 0.14, "film's_bonds_changed": {"broken": {"Si–N": 4, "B–C": 1, "N–H": 1}, "made": {"Si–C": 1, "Si–N": 2, "B–N": 1, "N–H": 1}}, "neighbours_Å": "N 1.95, N 2.03, N 2.08, N 2.12, N 2.31, Si 2.79", "guest's_Bader_charge_e": 1.59, "cell's_moment_μB": 3.0, "guest's_Hirshfeld_moment_μB": 2.69, "highest_filled_level": {"over_the_film's_valence_edge_eV": -0.28, "share_on_the_guest": 0.36}, "atoms_within_3.6_Å_of_the_guest_xyz": "N 0.80 1.42 1.08; N 0.40 -1.50 1.32; N 0.05 1.04 -1.80; N -1.75 1.14 0.37; N 1.88 -0.66 -1.16; Si -1.00 -0.15 -2.42; H 1.49 -1.43 -1.69; Si -0.72 2.22 1.29; H -0.26 2.00 -1.78; Si -1.92 -1.85 -0.81; Si 1.82 0.85 -2.09; B -0.48 -2.52 1.62; Si 2.31 2.08 0.62; Si 1.94 -1.73 1.99; N -1.14 -3.13 0.37; N 2.46 2.10 -1.10"}, "cell 2": {"from_its_crystal_eV": -0.46, "charge_correction_in_that_eV": 0.21, "film's_bonds_changed": {"broken": {"Si–N": 1, "B–C": 1, "B–N": 1, "N–H": 1}, "made": {"B–N": 2, "B–H": 1}}, "neighbours_Å": "H 1.77, N 2.01, N 2.14, N 2.15", "guest's_Bader_charge_e": 1.31, "cell's_moment_μB": 5.0, "guest's_Hirshfeld_moment_μB": 3.61, "highest_filled_level": {"over_the_film's_valence_edge_eV": -0.24, "share_on_the_guest": 0.75}, "atoms_within_3.6_Å_of_the_guest_xyz": "H 0.05 -1.53 0.90; N -1.23 -1.14 -1.10; N -0.53 1.90 -0.83; N 1.29 0.23 1.70; B 1.20 -1.32 1.38; H 0.01 2.09 -1.67; N 2.22 -1.59 0.26; Si -2.64 -1.12 -0.14; B 0.61 1.13 2.65; B -0.42 2.91 0.27; N -2.96 0.56 -0.09; Si -2.24 1.60 -1.25; Si 2.40 1.63 1.47; N -1.39 2.65 1.31; Si -1.70 -0.81 -2.69; N 2.47 2.36 -0.09; N -2.61 -1.78 1.49; B -1.56 0.08 3.19; Si 2.46 -2.19 -1.44"}, "cell 3": {"from_its_crystal_eV": 0.46, "charge_correction_in_that_eV": 0.25, "film's_bonds_changed": {"broken": {"B–C": 1, "N–H": 1}, "made": {"B–H": 1, "B–N": 1}}, "neighbours_Å": "N 1.99, N 2.02, N 2.12, N 2.18, C 2.31, B 2.37, N 2.39", "guest's_Bader_charge_e": 1.59, "cell's_moment_μB": 3.0, "guest's_Hirshfeld_moment_μB": 2.76, "lowest_empty_level": {"over_the_film's_valence_edge_eV": 1.61, "share_on_the_guest": 0.65}, "atoms_within_3.6_Å_of_the_guest_xyz": "N -1.97 0.23 0.09; N 0.49 1.43 -1.33; N 0.17 -1.02 -1.86; N 1.70 -1.28 0.48; C -0.74 -2.12 0.56; B 0.60 -1.91 1.26; N -0.66 1.48 1.76; Si -2.12 -1.19 1.24; Si 1.53 -1.94 -1.20; Si -1.92 1.92 0.67; Si 0.70 0.46 -2.68; H 1.64 1.33 1.86; N -1.42 -0.64 2.81; Si -2.89 0.21 -1.40; Si 0.15 3.06 -1.39; N -1.26 3.16 -0.35; B -0.36 -3.41 -0.20; B -1.51 0.88 2.98; Si -1.17 -2.07 -2.54; B 3.12 -1.60 0.83"}}}, "+2": {"mean_from_its_crystal_eV": {"r²SCAN": 0.59, "r²SCAN+rVV10": 0.49, "PBEsol": 1.18}, "mean_from_the_free_atom_eV": {"r²SCAN": -2.89, "r²SCAN+rVV10": -3.26, "PBEsol": -3.57, "HSE06": -2.72, "DD-PBE0": -2.74}, "r²SCAN_lowest_sites": {"cell 1": {"from_its_crystal_eV": 0.42, "charge_correction_in_that_eV": 0.7, "film's_bonds_changed": {"broken": {"Si–N": 4, "B–C": 1}, "made": {"Si–C": 1, "Si–N": 2, "B–N": 1}}, "neighbours_Å": "N 2.02, N 2.07, N 2.07, N 2.08, N 2.38, Si 2.68", "guest's_Bader_charge_e": 1.58, "cell's_moment_μB": 2.0, "guest's_Hirshfeld_moment_μB": 2.67, "highest_filled_level": {"over_the_film's_valence_edge_eV": -0.99, "share_on_the_guest": 0.27}, "atoms_within_3.6_Å_of_the_guest_xyz": "N 0.17 1.04 -1.72; N 0.47 -1.48 1.36; N -1.67 1.14 0.45; N 0.91 1.41 1.23; N 2.02 -0.72 -1.04; H 1.09 0.86 2.07; Si -0.85 -0.03 -2.44; H 1.58 -1.51 -1.52; Si -1.82 -1.83 -0.74; Si -0.71 2.26 1.37; Si 1.85 0.75 -1.93; B -0.40 -2.52 1.68; Si 2.47 2.13 0.67; N -1.06 -3.14 0.44; Si 2.02 -1.75 2.04; N 2.50 2.09 -1.04; Si -3.13 1.70 -0.32"}, "cell 2": {"from_its_crystal_eV": 0.12, "charge_correction_in_that_eV": 0.77, "film's_bonds_changed": {"broken": {"Si–C": 1, "B–C": 1, "B–N": 1, "N–H": 1}, "made": {"B–N": 2, "B–H": 1, "C–N": 1}}, "neighbours_Å": "H 1.77, N 2.00, N 2.11, N 2.17", "guest's_Bader_charge_e": 1.32, "cell's_moment_μB": 4.0, "guest's_Hirshfeld_moment_μB": 3.61, "atoms_within_3.6_Å_of_the_guest_xyz": "H 0.04 -1.53 0.88; N -1.24 -1.10 -1.12; N -0.52 1.90 -0.77; N 1.33 0.23 1.70; B 1.20 -1.36 1.33; H 0.03 2.13 -1.60; N 2.21 -1.60 0.21; Si -2.66 -1.07 -0.16; B -0.37 2.88 0.35; N -2.95 0.61 -0.07; Si -2.22 1.63 -1.24; B 0.79 0.98 2.82; Si -1.71 -0.78 -2.70; Si 2.53 1.51 1.49; N -1.28 2.74 1.46; N 2.53 2.32 -0.02; N -2.60 -1.70 1.46; B -1.53 0.12 3.15; N -0.50 1.07 3.34"}, "cell 3": {"from_its_crystal_eV": 1.25, "charge_correction_in_that_eV": 0.99, "film's_bonds_changed": {"broken": {"Si–N": 2}, "made": {"Si–N": 1, "B–N": 1}}, "neighbours_Å": "N 1.99, N 2.11, N 2.30, N 2.35, B 2.44", "guest's_Bader_charge_e": 1.31, "cell's_moment_μB": 4.0, "guest's_Hirshfeld_moment_μB": 3.61, "lowest_empty_level": {"over_the_film's_valence_edge_eV": 1.27, "share_on_the_guest": 0.52}, "atoms_within_3.6_Å_of_the_guest_xyz": "N -1.49 0.82 1.04; N -0.69 1.70 -1.05; N 0.21 -2.03 1.06; N 1.97 0.83 -0.99; B 2.43 -0.11 -0.03; B -1.79 1.78 0.04; Si -0.96 0.79 -2.60; N 2.43 -1.48 -0.51; B -1.54 0.90 2.45; Si 0.17 -1.43 2.80; N -1.63 -0.82 -2.59; B -0.94 -2.95 0.98; N -0.59 0.08 3.19; N 1.48 2.85 0.48; B 2.63 1.98 -0.01; Si 0.36 3.19 -0.83; Si 1.82 -2.83 0.32; C 3.20 0.74 1.06; Si 0.79 2.77 1.98; H -3.47 -0.34 -0.27; N -2.33 -2.60 0.68"}}}, "+3": {"mean_from_its_crystal_eV": {"r²SCAN": 2.14, "r²SCAN+rVV10": 2.04, "PBEsol": 2.34}, "mean_from_the_free_atom_eV": {"r²SCAN": -1.35, "r²SCAN+rVV10": -1.71, "PBEsol": -2.41, "HSE06": -1.26, "DD-PBE0": -1.26}, "r²SCAN_lowest_sites": {"cell 1": {"from_its_crystal_eV": 2.27, "charge_correction_in_that_eV": 1.58, "film's_bonds_changed": {"broken": {"Si–C": 1, "Si–N": 2}, "made": {"Si–C": 2, "Si–N": 2}}, "neighbours_Å": "N 1.86, N 1.95, N 1.96, N 2.19", "guest's_Bader_charge_e": 1.58, "cell's_moment_μB": 3.0, "guest's_Hirshfeld_moment_μB": 2.8, "highest_filled_level": {"over_the_film's_valence_edge_eV": -1.57, "share_on_the_guest": 0.34}, "lowest_empty_level": {"over_the_film's_valence_edge_eV": 0.33, "share_on_the_guest": 0.58}, "atoms_within_3.6_Å_of_the_guest_xyz": "N 1.02 -0.26 1.53; N 0.20 0.12 -1.94; N -0.41 1.72 0.85; N -1.96 0.38 -0.92; B -1.18 -0.30 -2.03; Si 1.66 -1.79 1.23; Si -1.90 1.99 -0.17; N 2.32 -1.51 -0.34; H -2.80 -0.12 -0.64; B 1.19 0.63 2.59; H -0.36 -2.23 1.93; N 0.25 -2.72 1.29; Si 0.99 2.77 1.09; Si 1.63 0.18 -2.87; B -0.88 2.37 2.15; B 2.79 1.86 -0.77; N -1.81 -1.39 -2.73; N 2.07 1.84 2.25; N 3.44 1.01 0.19"}, "cell 2": {"from_its_crystal_eV": 2.07, "charge_correction_in_that_eV": 1.9, "film's_bonds_changed": {"broken": {"Si–C": 1, "B–C": 1, "B–N": 1, "N–H": 1}, "made": {"B–N": 2, "B–H": 1, "C–N": 1}}, "neighbours_Å": "H 1.74, N 1.99, N 2.10, N 2.11, N 2.21", "guest's_Bader_charge_e": 1.6, "cell's_moment_μB": 3.0, "guest's_Hirshfeld_moment_μB": 2.88, "lowest_empty_level": {"over_the_film's_valence_edge_eV": -0.39, "share_on_the_guest": 0.62}, "atoms_within_3.6_Å_of_the_guest_xyz": "H 0.17 -1.48 0.89; N -0.95 -1.30 -1.17; N -0.18 1.93 -0.82; N -2.05 0.49 0.07; N 1.46 0.28 1.64; B 1.36 -1.31 1.32; H -2.29 0.91 0.97; Si -2.37 -1.21 -0.17; H 0.43 2.16 -1.60; Si -1.87 1.65 -1.26; N 2.35 -1.54 0.17; B -0.12 2.91 0.35; B 0.97 1.00 2.81; Si -1.48 -0.85 -2.73; N -1.05 2.73 1.44; N -2.42 -1.76 1.46; B -1.34 0.10 3.16; Si 2.72 1.53 1.48; N -1.97 0.88 -2.78; N -0.32 1.06 3.36; N -0.86 -1.23 3.23"}, "cell 3": {"from_its_crystal_eV": 2.07, "charge_correction_in_that_eV": 1.93, "film's_bonds_changed": {"broken": {"Si–N": 2, "B–C": 2}, "made": {"Si–N": 2, "B–N": 2}}, "neighbours_Å": "C 2.11, C 2.13, N 2.15, B 2.29, N 2.40, N 2.50, N 2.58", "guest's_Bader_charge_e": 1.43, "cell's_moment_μB": 3.0, "guest's_Hirshfeld_moment_μB": 3.05, "lowest_empty_level": {"over_the_film's_valence_edge_eV": 0.21, "share_on_the_guest": 0.45}, "atoms_within_3.6_Å_of_the_guest_xyz": "C -0.60 -1.98 0.41; C 0.10 0.37 -2.10; N 1.64 -1.13 -0.81; B 0.67 -1.04 -1.92; N 1.72 1.60 -0.51; N -2.46 0.30 -0.37; N 1.90 -0.04 1.74; B 1.05 1.56 -1.81; Si 1.22 -2.54 0.18; Si 2.86 0.68 0.44; B -1.45 -2.63 -0.75; B 1.35 0.86 2.79; N -2.02 -1.80 -1.82; B -1.11 0.40 -3.08; Si -1.25 -2.18 2.13; B -2.98 -0.82 -1.41; Si -3.38 -0.08 1.07; Si -2.79 1.78 -1.30; B -1.10 -1.75 -2.92"}}}}, "charges_with_no_value": {"+4": "In r²SCAN much of the spin lies in the film, away from the guest, in most or all of the cells."}, "doubts": ["Some of these results are doubtful; see the notes after them."], "notes_on_the_results": {"doubts": ["No lower charge than the stablest was tried.", "At charge 0 in cell 1, the guest binds to or undoes a flaw of the cell's own (C with 3 bonds, N with 4 bonds, Si with 3 bonds, Si with 5 bonds), which may hold some of the charge, and may be rarer in a real film.", "At charge 0 in cell 2, the guest binds to or undoes a flaw of the cell's own (N with 2 bonds), which may hold some of the charge, and may be rarer in a real film.", "At charge 0 in cell 2, the film ends 1.26 eV lower in r²SCAN once the guest is taken out again, and that gain isn't counted.", "At charge +1 in cell 1, the guest binds to or undoes a flaw of the cell's own (C with 3 bonds, N with 4 bonds, Si with 3 bonds, Si with 5 bonds), which may hold some of the charge, and may be rarer in a real film.", "At charge +1 in cell 2, in r²SCAN, r²SCAN+rVV10, HSE06 and DD-PBE0, much of the spin lies in the film, away from the guest.", "At charge +1 in cell 2, the state in r²SCAN, r²SCAN+rVV10, HSE06 and DD-PBE0 has a moment of about 5 μB, but the structure was found with 3.", "At charge +1 in cell 2, the guest binds to or undoes a flaw of the cell's own (N with 2 bonds, N with 4 bonds), which may hold some of the charge, and may be rarer in a real film.", "At charge +1 in cell 2, the film ends 1.26 eV lower in r²SCAN once the guest is taken out again, and that gain isn't counted.", "At charge +1 in cell 3, the guest binds to or undoes a flaw of the cell's own (B with 4 bonds), which may hold some of the charge, and may be rarer in a real film.", "At charge +1, the cells' sites rank quite differently in PBEsol than in r²SCAN, so the mean there is probably too high, and its levels unsure.", "At charge +2 in cell 1, in r²SCAN, r²SCAN+rVV10 and HSE06, a hole lies in the film, or in a new bond between its anions.", "At charge +2 in cell 1, in DD-PBE0, much of the spin lies in the film, away from the guest.", "At charge +2 in cell 1, the guest binds to or undoes a flaw of the cell's own (C with 3 bonds, N with 4 bonds, Si with 3 bonds, Si with 5 bonds), which may hold some of the charge, and may be rarer in a real film.", "At charge +2 in cell 2, the guest binds to or undoes a flaw of the cell's own (N with 2 bonds), which may hold some of the charge, and may be rarer in a real film.", "At charge +2 in cell 2, the film ends 1.26 eV lower in r²SCAN once the guest is taken out again, and that gain isn't counted.", "At charge +2, the cells' sites rank quite differently in HSE06 and DD-PBE0 than in r²SCAN, so the mean there is probably too high, and its levels unsure.", "At charge +3 in cell 1, the guest binds to or undoes a flaw of the cell's own (C with 3 bonds, N with 4 bonds, Si with 3 bonds, Si with 5 bonds), which may hold some of the charge, and may be rarer in a real film.", "At charge +3 in cell 2, the guest binds to or undoes a flaw of the cell's own (N with 2 bonds), which may hold some of the charge, and may be rarer in a real film.", "At charge +3 in cell 2, the film ends 1.23 eV lower in r²SCAN once the guest is taken out again, and that gain isn't counted."]}, "run_times": ["the guest's starting places, by geometry alone, 3 runs: 10 to 15 s each on 4 vCPUs (AMD EPYC 9755).", "relaxations with a learned potential, and not DFT, 30 runs (125 atoms): 6 to 40 s each on one shared H100.", "relaxations at each charge, in r²SCAN at the searches' cutoff, in our DFT code, 3 runs (125 atoms): 288 to 364 s each on one H100.", "relaxations at each charge, in r²SCAN at the searches' cutoff, in our DFT code, 6 runs (125 atoms): 189 to 1,996 s each on 4 vCPUs (AMD EPYC 9755).", "single points in r²SCAN, then r²SCAN+rVV10, then PBEsol, with the search for lower states, in our DFT code, 15 runs (124 to 125 atoms): 41 to 308 s each on 8 vCPUs (AMD EPYC, AMD EPYC 9755).", "single points in HSE06, then DD-PBE0, with the search for lower states, in our DFT code, 3 runs (124 atoms): 13 to 15 s each on one H200.", "relaxations of the film with the guest taken out, in r²SCAN at the searches' cutoff, in our DFT code, 6 runs (124 atoms): 52 to 831 s each on 4 vCPUs (AMD EPYC, AMD EPYC 9755).", "single points in r²SCAN, with the search for lower states, in our DFT code, 6 runs (124 atoms): 43 to 328 s each on 8 vCPUs (AMD EPYC 9755).", "single points in HSE06, then DD-PBE0, with the search for lower states, in our DFT code, 12 runs (125 atoms): 26 to 41 s each on one H100.", "the free atom in r²SCAN, in our DFT code (1 atoms): 26 s on 8 vCPUs (AMD EPYC).", "the free atom in r²SCAN+rVV10, in our DFT code (1 atoms): 35 s on 8 vCPUs (AMD EPYC).", "the free atom in PBEsol, in our DFT code (1 atoms): 19 s on 8 vCPUs (AMD EPYC).", "the free atom in HSE06, in our DFT code (1 atoms): 29 s on 8 vCPUs (AMD EPYC).", "the free atom in DD-PBE0, in our DFT code (1 atoms): 42 s on 8 vCPUs (AMD EPYC 9755).", "the guest's own crystal, relaxed in r²SCAN, in our DFT code (2 atoms): 11 s on 8 vCPUs (AMD EPYC).", "the guest's own crystal, relaxed in r²SCAN+rVV10, in our DFT code (2 atoms): 11 s on 8 vCPUs (AMD EPYC).", "the guest's own crystal, relaxed in PBEsol, in our DFT code (2 atoms): 16 s on 8 vCPUs (AMD EPYC)."]}